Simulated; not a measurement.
{"formula": "MgPaPuO6", "space_group": "P-31c", "property": "relaxed structure and formation energy", "method": {"name": "r²SCAN+U (U = 1 eV on Pu)", "program": "dft", "known_error": "On 18 oxides and halides of Np and Pu in our tests, each left out of the fit of its elements' energies, it missed measured formation enthalpies by 0.04 eV per atom on average, but, partly against estimated enthalpies, it put some halides 0.05 to 0.27 too low."}, "notes": ["A learned potential took the relaxation's first steps, and DFT finished it. No distortion of lower symmetry was looked for, except any that an order of spins or orbitals brings, so the crystal may be unstable against one.", "The values with spin–orbit coupling rest on a further run, with no atom moved and the spins started along c. All the others leave it out.", "The hull is built from a list of measured and predicted phases of these elements, in the same method. Most of those were relaxed by a learned potential and then loosely by DFT, which in a few left the potential's cell as it was.", "The energies of the metals with a U, and of O₂, F₂ and Cl₂, each have a shift that is fitted to measured formation enthalpies.", "The density takes Pu's mass number as 244.", "The formation energy is relative to hcp Mg, tetragonal Pa, Pu's fitted energy and O₂'s fitted energy.", "Our list of phases has no other structure of this formula, so none was compared.", "Few compounds of Pa have been made, so a missing competing phase is likelier than usual.", "The moments on plutonium are the spins alone, without the orbital moment, which opposes the spin and is usually as large or larger. The real moments on plutonium, and their order, may be quite different, or they may vanish.", "Protactinium and plutonium have no stable isotopes, so this crystal is radioactive.", "The formation energy isn't corrected for spin–orbit coupling.", "In our tests on NpO₂ and PuO₂, the gap in r²SCAN+U was 0.9 to 1.4 eV too narrow (against the measured gaps in McCleskey et al., J. Appl. Phys. 113, 013515, 2013).", "With spin–orbit coupling a gap in r²SCAN+U is usually too narrow, so it needn't be nearer the real one than the gap without.", "r²SCAN+U can choose the wrong magnetic order, or give one to a crystal that really has none."], "caution": "Some of these results are doubtful; see the notes after them.", "structure": {"cell": {"a": 5.375, "c": 9.644}, "sites": [["Mg", "2c", "1/3", "2/3", 0.25], ["Pa", "2b", 0, 0, 0], ["Pu", "2d", "2/3", "1/3", 0.25], ["O", "12i", 0.0042, 0.3365, 0.1315]], "relaxed_in": "r²SCAN+U (U = 1 eV on Pu)", "before_relaxation": {"source": "a calculated one from the Alexandria database", "space_group": "P-31c", "cell": {"a": 5.406, "c": 9.708}, "sites": [["Mg", "2c", "1/3", "2/3", 0.25], ["Pa", "2b", 0, 0, 0], ["Pu", "2d", "2/3", "1/3", 0.25], ["O", "12i", 0.0012, 0.3343, 0.1315]]}}, "values": {"formation_energy_eV_per_atom": -3.325, "energy_above_hull_meV_per_atom": 101, "band_gap_eV": 1.79, "gap_is_direct": false, "least_direct_gap_eV": 1.83, "density_g_per_cm3": 8.2, "volume_Å3_per_atom": 13.4, "magnetic_order": "ferromagnetic", "kind_of_order_is_decided_in_this_method": false, "net_moment_μB_per_formula_unit": 3.0, "band_gap_with_spin_orbit_eV": 1.67, "dimensions_of_bonding": 3, "is_polar": false, "nearest_neighbours_Å": {"Mg–O": 2.11, "Pu–O": 2.14, "Pa–O": 2.2}, "neighbours": {"Mg": "6 O at 2.11 Å [MgO₆ octahedron, angles 86 to 93°]", "Pa": "6 O at 2.20 Å [PaO₆ octahedron]", "Pu": "6 O at 2.14 Å [PuO₆ octahedron, angles 85 to 94°]", "O": "1 Mg at 2.11 Å, 1 Pu at 2.14 Å and 1 Pa at 2.20 Å"}, "shortest_distances_of_other_pairs_Å": {"Mg–Pu": 3.1, "Mg–Pa": 3.93, "Pa–Pu": 3.93}, "lowest_mixture_of_other_formulas": [{"formula": "MgPa2O6", "space_group": "C2/c", "share_of_atoms": 0.5, "formation_energy_eV_per_atom": -3.766, "structure_is_from": "our own calculations"}, {"formula": "PuO2", "space_group": "Fm-3m", "share_of_atoms": 0.333, "formation_energy_eV_per_atom": -3.613, "structure_is_from": "the Materials Project"}, {"formula": "MgO", "space_group": "Fm-3m", "share_of_atoms": 0.111, "formation_energy_eV_per_atom": -3.047, "structure_is_from": "the Materials Project"}, {"formula": "O2", "share_of_atoms": 0.056}], "energy_above_that_mixture_meV_per_atom": 101}, "notes_on_the_results": {"notes": ["Through its 6 O, Mg shares edges with 3 Pu, and corners with 6 Pa. Through its 6 O, Pa shares corners with 6 Mg and 6 Pu. Through its 6 O, Pu shares edges with 3 Mg, and corners with 6 Pa.", "The magnetic order is undecided, since the lowest states are too close to rank with confidence.", "The gap depends on the order: in r²SCAN+U and on the same k-points, another state, with opposed spins and no net moment, has a gap that is 0.11 eV wider.", "Occupations of the f shells' natural orbitals, out of 1 for each spin, with U = 1 eV on Pu: Pu, majority 0.99 × 3, 0.31 × 3, 0.01 and minority 0.22, 0.20 × 2, 0.07 × 3, 0.01. These 5f orbitals are found without spin–orbit coupling, which would mix them, so the real states are combinations of them.", "The electrons with a U may settle in several states, and this is the lowest that a search found in this cell.", "The band gap is indirect, from Γ to M. Both edges of the gap belong to the majority spin. The least direct gap within one spin lies at Γ."]}, "run_times": {"relaxation_and_ground_state": ["The learned potential PET-OMat, first guess at the structure, which DFT may not use (18 atoms): 9 s on 4 vCPUs (AMD EPYC).", "r²SCAN+U single point, 9 runs: from 17 s (18 atoms, 32 k-points, light settings) to 4.3 min (18 atoms, 48 k-points, spin-polarised) on 4 vCPUs (Intel Xeon), summing to 12 min.", "r²SCAN+U single point, 6 runs (spin-polarised): from 14 s (36 atoms, 16 k-points, light settings) to 63 s (18 atoms, 48 k-points) on 16 vCPUs, summing to 3.6 min.", "r²SCAN+U search for the lowest filling of the orbitals, 2 runs (18 atoms, 12 k-points, spin-polarised, light settings): 20 s to 3.3 min each on 4 vCPUs (Intel Xeon).", "r²SCAN+U relaxation (18 atoms, 48 k-points, spin-polarised, 6 steps): 40 s on 16 vCPUs (Intel Xeon).", "r²SCAN+U single point with band energies, 2 runs (18 atoms, 196 k-points, spin-polarised): 24 s (bands at 9 k-points) and 36 s (bands at 52 k-points) on 16 vCPUs (Intel Xeon).", "r²SCAN+U single point with band energies (18 atoms, 32 k-points, bands at 11 k-points, spin-polarised): 29 s on 4 vCPUs (Intel Xeon).", "r²SCAN+U+SOC single point with band energies, 2 runs (18 atoms, 32 k-points): 2.9 min (bands at 11 k-points) and 5.5 min (with a search for the band edges over many further k-points) on 16 vCPUs (Intel Xeon).", "Together these used 4.8 vCPU-hours."]}}